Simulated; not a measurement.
{"formula": "BaO2", "space_group": "I4/mmm", "property": "the electronic and static permittivities, Born charges and optical vibrations at Γ", "method": {"name": "the dielectric response, starting from the crystal as relaxed in PBE+D3", "program": "our DFT code", "run_in": "PBE+D3", "as_run": ["Our DFT code calculated the response to a field and the vibrations at Γ by perturbation theory in PBE+D3, for the relaxed crystal."], "by_quantity": ["birefringence: PBE+D3, of the electrons alone, at long wavelengths; in size", "refractive index: PBE+D3, of the electrons alone, at long wavelengths"], "in_general": "Perturbation theory gives the electronic permittivity and, except in most magnets, the Born charges. Where it can't take the ground state's functional, another stands in. Harmonic vibrations give the ions' part. Against measurements, r²SCAN's electronic permittivity was typically 5% off (HSE06's 2%), at worst 31% high or 66% low, and the top frequency 3%. Across 120 crystals, r²SCAN's static permittivity was typically 4% off below 20, and 21% above. Our DFT code gives the electrons' response and force constants. A repeat uses VASP. Our own scripts take slopes where runs give only forces or Berry phases, impose symmetry and sum rules, find the modes, and apply Gonze and Lee's formulas."}, "notes": ["Our DFT code calculated the response to a field and the vibrations at Γ by perturbation theory in PBE+D3, for the relaxed crystal."], "structure": {"cell": {"a": 3.808, "c": 6.847}, "sites": [["Ba", "2a", 0, 0, 0], ["O", "4e", 0, 0, 0.3913]], "relaxed_in": "PBE+D3", "starting_structure": "a measured one from the Crystallography Open Database"}, "values": {"electronic_permittivity": 3.56, "static_permittivity": 16.6, "refractive_index": 1.888, "birefringence": 0.063, "lowest_optical_vibration_at_Γ_in_cm⁻¹": 152, "highest_vibration_at_Γ_without_the_longitudinal_shift_in_cm⁻¹": 884, "highest_vibration_at_Γ_with_the_longitudinal_shift_in_cm⁻¹": 884}, "notes_on_the_results": {"notes": ["Electronic permittivity ε∞, with the ions held: 3.48 in the plane of a and b and 3.72 along c, with a mean of 3.56. Well below the gap and above the vibrations, the mean gives a refractive index of 1.888, and the birefringence is 0.063, with the higher index for a field along c.", "Born charges in e, as means over directions: Ba +2.89, O −1.45.", "Static permittivity, with the ions free and the cell held: 17.2 in the plane of a and b and 15.5 along c, with a mean of 16.6. Of the 13.1 that the ions add to the mean, 9.14 comes from the vibration at 155 cm⁻¹ (kinetic energy 81% O and 19% Ba) and 3.94 from that at 160 cm⁻¹ (81% O and 19% Ba). The polar vibrations' mean frequency, weighted by what each adds and taken over inverse squares, is 156 cm⁻¹.", "Optical vibrations at Γ, without the longitudinal shift, in cm⁻¹: 152 (×2), 155* (×2), 160*, 884. Those marked * are infrared-active. The lowest one's kinetic energy is 100% O, and the highest one's 100% O. With the field that a long polar wave brings, the polar vibrations reach 344 cm⁻¹ at most, so the highest frequency is still the 884 of one that isn't polar."]}, "run_times": {"this_calculation": ["Our DFT code, PBE+D3 DFPT Γ-point phonons, permittivity and Born charges with their ground state (3 atoms, 7×7×7 k-mesh): 15 s on 4 vCPUs (Intel Xeon)."]}}